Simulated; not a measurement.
{"formula": "Dy2Ru3Ge5", "space_group": "Ibam", "property": "Mössbauer parameters", "of": {"nucleus": "99Ru"}, "method": {"name": "r²SCAN", "program": "our DFT code", "known_error": "In our tests its isomer shifts missed 11 measured ones by 0.06 mm/s on average, of a range of 1.9."}, "notes": ["The parameters are for atoms at rest. Velocities are for the γ ray of 89.4 keV. The coupling is eQVzz, for the excited level's tabulated quadrupole moment Q of +231 mb (Stone, IAEA, INDC(NDS)-0833, 2021). A site's number counts its element's sites in the structure's order.", "The isomer shift is against Ru metal, from the density at the nucleus by a straight line that is fitted to the measured shifts of 11 sites. Four of those are complex ions, which we calculated in salts of our own choice. We haven't compared this nucleus's calculated couplings with measured ones. Any hyperfine field from the 4f moments of Dy is left out.", "Where the asymmetry is near 1, the signs and Vzz's axis say little.", "The remaining notes are on the crystal's structure and ground state.", "Dy is calculated as trivalent, with its 4f electrons held in the core, so their moment and levels are left out. Its PAW file is pslibrary's, regenerated with an added f projector that was set by agreement with VASP."], "values": {"sites": {"Ru1": {"isomer_shift_mm_per_s": -0.5, "quadrupole_coupling_mm_per_s": 0.49, "Vzz_1e21_V_per_m2": 6.35, "asymmetry": 0.82, "Vzz_axis": "along b (towards a neighbouring Ge)"}, "Ru2": {"isomer_shift_mm_per_s": -0.41, "quadrupole_coupling_mm_per_s": -0.36, "Vzz_1e21_V_per_m2": -4.64, "asymmetry": 0.59, "Vzz_axis": "at 13° to its shortest bond (to Ge)"}}, "mean_isomer_shift_mm_per_s": -0.44}, "structure": {"cell": {"a": 9.8, "b": 12.408, "c": 5.739}, "sites": [["Dy", "8j", 0.2311, 0.3609, 0], ["Ru", "4a", 0, 0, 0.25], ["Ru", "8j", 0.092, 0.6473, 0], ["Ge", "4b", 0.5, 0, 0.25], ["Ge", "8g", 0, 0.2076, 0.25], ["Ge", "8j", 0.1746, 0.0886, 0]], "relaxed_in": "r²SCAN", "starting_structure": "a calculated one from the Materials Project"}, "ground_state": {"method": "r²SCAN", "program": "our DFT code", "energy_above_hull_meV_per_atom": 0, "magnetic_order_without_4f_moments": "none"}, "notes_on_the_results": {"notes": ["By Löwdin's projections, Ru1's d orbitals hold 7.48 electrons, and dxy + dx²−y² − (dxz + dyz)/2 − dz² is +0.12, with z along the axis of Vzz; Ru2's d orbitals hold 7.54 electrons, and dxy + dx²−y² − (dxz + dyz)/2 − dz² is −0.18, with z along the axis of Vzz. These counts move charge from anions to cations, so they compare only between sites with like neighbours, and to about 0.03 electron. A positive imbalance makes Vzz more positive, but uneven p orbitals, which aren't counted, often outweigh it."]}, "run_times": {"this_property": ["Our DFT code, r²SCAN single point with electric field gradients, 2 runs (20 atoms): 20 s (288 k-points) and 42 s (576 k-points) on 16 vCPUs (AMD EPYC).", "Our DFT code, r²SCAN single point (20 atoms, 288 k-points): 29 s on 16 vCPUs (AMD EPYC).", "Together these used 24 vCPU-minutes."]}}